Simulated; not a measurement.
{"formula": "Fe", "space_group": "Fm-3m", "property": "electron–phonon coupling and superconductivity", "method": {"name": "An attempt at harmonic phonons and their coupling to the electrons by linear response in r²SCAN, without spin–orbit coupling, and then at the isotropic Eliashberg equations, with an assumed μ* of 0.13, the conventional value (arXiv:cond-mat/9604124), which we take at the phonons' root mean square energy", "program": "dft", "known_error": "In our tests on 39 superconductors it gave 0.3 to 5.5 times the measured transition temperature, and typically 1.3 times, on 20 its λ was typically 1.5 times the value inferred from experiment, and a few metals that hardly superconduct, or don't, got transitions of up to 12 K."}, "notes": ["Spin fluctuations are left out, and if they are strong here they would lower the transition, or remove it.", "The remaining notes are on the crystal's structure and ground state.", "A real form can lie above another if it is made at high pressure or temperature. DFT can also misrank two forms, as r²SCAN puts rutile above anatase, and hcp Co above bcc.", "r²SCAN can give a metal moments that are too large, or that the real one lacks, and can choose the wrong order."], "caution": "Some of these results are doubtful; see the notes after them.", "values": {"electron_phonon_coupling_lambda": null, "superconducting_temperature_K": null}, "structure": {"cell": {"a": 3.649}, "sites": [["Fe", "4a", 0, 0, 0]], "relaxed_in": "r²SCAN", "starting_structure": "a measured one from the Crystallography Open Database"}, "ground_state": {"method": "r²SCAN", "program": "dft", "energy_above_hull_meV_per_atom": 102, "magnetic_order": "ferromagnetic"}, "notes_on_the_results": {"notes": ["No value is given. The ground state has moments, which a run in PBEsol didn't keep, and this calculation is of the crystal without them.", "The run's numbers follow all the same. They may be far off.", "The DFT code relaxed the crystal again in r²SCAN, where its volume is 18.3% smaller. Linear response gave its harmonic phonons and their coupling to the electrons, on a mesh that stands for a supercell 14 Å wide. The electrons' smearing of 0.4 eV, with which the phonons were calculated, can hide a weak charge-density wave. For the sums over the Fermi surface, the phonons and their coupling were interpolated onto a much denser mesh.", "Coupling: λ = 0.75, with 1.57 states per eV per atom at r²SCAN's Fermi level. The phonons that couple have a logarithmic mean of 25.9 meV and a root mean square of 26.8 meV, so λ⟨ω²⟩ = 540 meV². That product goes inversely as the mass of the atoms that move, so it weighs light atoms most, and compares the strength of scattering only between crystals of like masses. The highest phonon is 36.8 meV.", "Phonons under 26.2 meV give half of λ. By wavevector, the 34% of the zone that couples most strongly gives half.", "Transition: the isotropic Eliashberg equations give 9.5 K with an assumed repulsion of μ* = 0.13 at the phonons' root mean square energy, 12.4 K with 0.10 and 7.0 K with 0.16. McMillan's formula gives 9.8 K, and Allen and Dynes's 10.1 K.", "The anisotropic equations, which let the gap vary over the Fermi surface as it can in a clean crystal, and follow the density of states away from the Fermi level, give 10.1 K. At a quarter of that temperature, the middle 90% of the states at the Fermi level have gaps of 1.26 to 1.90 meV, a spread of 41% of their mean.", "The coupling makes the electrons 1 + λ = 1.75 times as heavy, and with that their heat capacity over the temperature is γ = 6.50 mJ/(mol K²) per formula unit. The bands alone give a plasma energy of E = 8.5 eV and a Fermi speed of v = 0.42 × 10⁶ m/s, in the mean over directions. Without defects, the London penetration depth is then ħc√(1 + λ)/E = 31 nm. Mitrović's fit gives a superconducting gap of Δ = 1.49 meV for the isotropic transition, and so a coherence length of ħv/(πΔ(1 + λ)) = 33.6 nm.", "With an eighth of the points on the mesh for the Fermi surface, λ comes out within 1%, and the transition 0.2 K higher. The full mesh's density of states is within 3% of the converged one. The phonons' own mesh wasn't refined.", "The remaining notes are on the crystal's structure and ground state.", "Another structure of this formula, a measured one (COD 9006587) in space group Im-3m, lies 102 meV per atom below the crystal."]}, "run_times": {"this_property": ["r²SCAN single point (1 atom, 9×9×9 k-mesh): 4 s on 4 vCPUs (AMD EPYC).", "r²SCAN relaxation, 3 runs (1 atom): from 7 s (19×19×19 k-mesh, 6 steps) to 7 s (27×27×27 k-mesh, 2 steps) on 4 vCPUs (AMD EPYC), summing to 21 s.", "r²SCAN DFPT electron–phonon coupling with its ground state, Boltzmann resistivity and Eliashberg equations (1 atom, 18×18×18 k-mesh, 6×6×6 q-mesh, 48×48×48 fine k- and q-mesh): 19 min on 16 vCPUs (AMD EPYC).", "Together these used 5.1 vCPU-hours."]}}